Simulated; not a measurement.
{"material": "amorphous Al₆₁Mg₁₇P₁₄Si₈ oxide", "nominal_atomic_percent": {"Al": 23.51, "Mg": 6.55, "O": 61.46, "P": 5.39, "Si": 3.08}, "how_its_cells_were_made": "The learned potential PET-MAD-S 1.6 cooled 6 melts of about 99 atoms (starting temperature 3200 to 3700 K) at 70 to 82 K/ps, with its pressure corrected to DFT's, to 45% of their starting temperature, and then to 300 K in a few ps. VASP, in r²SCAN+rVV10 without spin, then relaxed each glass's atoms and volume at 0 K. Springs kept the hot anions from pairing. So fast a quench leaves more disorder than a real glass has, and the composition may really crystallise or unmix.", "cells": 6, "density": {"method": "The volume that VASP's r²SCAN+rVV10 gave after the learned potential's quench.", "known_error": "It was 4% from the measured density (root mean square) in 45 oxide glasses and dense films.", "g_per_cm3": 2.98}, "thermal_conductivity": {"method": "Calculated by the harmonic theory of Allen and Feldman, in r²SCAN+rVV10 without spin, by our plane-wave PAW DFT code. That relaxed each cell's atoms again at its volume, to 0.003 eV/Å, and found its force constants by perturbation theory, at 500 eV and Γ. They were interpolated to 4×4×4 wavevectors, with the long-ranged forces of the Born charges. A mode's diffusivity sums its couplings to the others by the heat flux, and we gave that sum's delta function a Gaussian's standard deviation of 1.5 to 1.6 meV, which is four spacings of the lower half of the modes. The modes have Bose–Einstein statistics, and the structure is frozen at every temperature. Anharmonicity, the long free paths of sound waves, any electrons' heat and a film's interfaces are left out.", "known_error": "It usually reads low, and it failed its check on films. For about 55 bulk oxide glasses at room temperature, it gave a median 0.8 of the measured value, and 0.65 to 1.1 for eight in ten. About a quarter of those were measured as diffusivities, which we multiplied by our own heat capacities. For 19 oxide and nitride films the median was 0.8 too, but that range was 0.5 to 1.6, and it predicted the changes between one laboratory's films no better than assuming none. In–Zn and In–Ga–Zn oxides read 0.45 to 0.75, and no oxide of Hf or Zr could be checked. Other temperatures are nearly unchecked, and the cold values can be much lower still, as Si₃N₄'s was at 100 K.", "numerical_tests": "In tests on three to fourteen oxide cells each, other k-points, a higher cutoff or HSE06 moved the value at 300 K by under 2%. Twice the atoms moved Al₂O₃'s by 2%, and SiO₂'s by −1 ± 8%. VASP's force constants, with our own sum, agreed within 3% in two cells.", "at_300_k_w_per_m_k": 1.22, "its_standard_error_over_the_cells": 0.03, "by_cell_at_300_k_w_per_m_k": {"1": 1.28, "2": 1.21, "3": 1.31, "4": 1.12, "5": 1.19, "6": 1.21}, "thermal_diffusivity_at_300_k_mm2_per_s": 0.523, "by_temperature_w_per_m_k": {"100 K": 0.513, "150 K": 0.779, "200 K": 0.975, "250 K": 1.12, "300 K": 1.22, "400 K": 1.35, "500 K": 1.43, "600 K": 1.47}}, "minimum_thermal_conductivity": {"method": "Cahill and Pohl's formula, for comparison, with the speeds of sound from Voigt's averages of VASP's r²SCAN+rVV10 elastic constants. For those a learned potential proposed how the ions follow a strain.", "known_error": "For about 75 oxides and nitrides, the value at 300 K was a median 1.0 times the measured one, and 0.7 to 1.6 for eight in ten. Such cells' Young's moduli average about a fifth under the measured ones, so the speeds are probably a tenth low.", "longitudinal_and_transverse_speeds_km_per_s": [7.15, 3.98], "at_300_k_w_per_m_k": 1.3, "at_high_temperature_w_per_m_k": 1.7}, "thermodynamics": {"method": "Our harmonic sums over the same r²SCAN+rVV10 modes of our DFT code, at constant volume.", "known_error": "They weren't checked against measurements. They leave out anharmonicity, expansion, the glass transition and the configurational entropy.", "heat_capacity_j_per_g_k": {"100 K": 0.247, "150 K": 0.417, "200 K": 0.564, "250 K": 0.685, "300 K": 0.782, "400 K": 0.919, "500 K": 1.01, "600 K": 1.06}, "vibrational_entropy_at_300_k_j_per_k_and_mole_of_atoms": 13.8, "zero_point_energy_mev_per_atom": 93.6}, "vibrations": {"method": "Our sums over the same harmonic r²SCAN+rVV10 modes and Allen–Feldman diffusivities of our DFT code, with the cells pooled. A participation ratio is 1 where all atoms share a mode's energy equally.", "known_error": "They weren't checked against measurements. In four cells of various glasses, VASP's wavenumbers agreed within about 5 cm⁻¹ (root mean square). So small a cell describes the lowest band poorly, and overstates a localised mode's participation ratio.", "columns": ["per cent of the modes", "their mean diffusivity in mm²/s", "per cent of the conductivity at 300 K", "their mean participation ratio at Γ", "per cent of the infrared intensity at Γ, by the Born charges of every cell"], "by_wavenumber_per_cm": {"0 to 100": [3.3, 1.057, 10.4, 0.36, 0.4], "100 to 200": [12.1, 0.694, 24.1, 0.46, 2.2], "200 to 300": [14.2, 0.612, 23.3, 0.48, 4.0], "300 to 400": [13.6, 0.534, 17.4, 0.47, 8.0], "400 to 500": [12.1, 0.439, 11.0, 0.45, 10.7], "500 to 600": [10.6, 0.336, 6.2, 0.41, 11.8], "600 to 700": [9.7, 0.29, 4.0, 0.35, 14.0], "700 to 800": [7.2, 0.228, 1.9, 0.25, 11.0], "800 to 900": [5.5, 0.174, 0.8, 0.12, 11.8], "900 to 1000": [3.9, 0.149, 0.4, 0.09, 7.8], "1000 to 1100": [3.6, 0.094, 0.2, 0.07, 7.2], "1100 to 1200": [3.0, 0.158, 0.2, 0.07, 8.3], "1200 to 1300": [1.1, 0.109, 0.0, 0.04, 2.8]}}, "dielectric_response": {"method": "Perturbation theory in r²SCAN+rVV10 by our DFT code, on a shifted 2×2×2 mesh, with the ions' part from the harmonic modes at Γ. One soft mode can dominate that part in a cell, so these are medians over every cell.", "known_error": "These weren't themselves checked against measurements. In 356 oxide cells both constants were a median 2% above those of a method in VASP, whose static constant erred by about 25% against measured oxides. That one was 1.6 to 1.8 times too high for five of nine films with much La or Zr, and only 0.4 to 0.6 of the four highest measured constants, those of Nb₂O₅, SrTa₂O₆, LaLuO₃ and a bismuth borate.", "electronic_dielectric_constant": 2.65, "static_dielectric_constant": 7.84, "mean_born_charges_e": {"Al": 2.76, "Mg": 2.07, "O": -1.74, "P": 3.48, "Si": 3.13}}, "run_times": ["r²SCAN+rVV10 relaxation, perturbation theory with a field and Allen–Feldman sums in our DFT code, 6 runs (96 to 102 atoms): 350 to 418 s each on 16 vCPUs (AMD EPYC)."]}